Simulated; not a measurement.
{"material": "amorphous SiO₂/largely crystalline HfO₂ with an oxide layer of 75% Ti and 25% Tb", "family": "dipole layers between amorphous silica and largely crystalline hafnia", "design": {"dopant": "Tb", "codopant": "Ti", "share": 75}, "added_cations_1e14_per_cm2": {"Tb": 1.81, "Ti": 5.44}, "method": "Learned potentials made this structure. NEP89 quenched the two films, and PET-MAD relaxed them, and then, with every mass set to 25 u, melted the middle of the stack at 5000 K, held it at 3200 K for 4.5 ps, cooled it to 1400 K in 9 ps and then to 100 K, and relaxed it. r²SCAN in our DFT code at 500 eV (PAW, Γ point, dipole correction) then relaxed it for up to 12 steps, towards 0.12 eV/Å. Atoms tagged 0 stayed where the potentials put them, and those tagged 2 moved as one body. The undoped stacks' and crystalline oxides' values were calculated beforehand in our DFT code, with the same PAW files. A threshold shift is the vacuum step of a blank, which is the same stack with a layer of HfO₂, less this stack's. The learned potential is poor for open 4f shells, so it melted Y in place of Tb, and only the DFT relaxation tells the two apart. There Tb is trivalent, with its 4f electrons held in the core, so their levels are left out of the gap.", "check_against_measurements": "This method missed its check: for six elements, differences between mean shifts were 0.32 V off, where 0.25 was allowed and predicting no change gives 0.44. That supports a large change's direction, and not its size. The other quantities are unchecked. No measured shift was compared for Tb. Measured with Ti alone, in other stacks: about +0.25 V for 1 nm of its oxide (Maeng et al., Applied Physics Letters 96, 082905, 2010).", "limits": "There is no silicon channel, gate metal or fixed charge, and the layer was put at the interface by hand. The potentials have no explicit long-range electrostatics. PET-MAD's energies favour large dipoles more than r²SCAN's do, so it probably exaggerates differences between layers. The slab's free faces can set its gap. The melt's height is fixed by an assumed volume for each oxide, which the added thickness mostly repeats.", "note": "This is one small glass. Its step scatters from glass to glass by 0.6 to 1.2 V, depending on the layer, so only the mean of many is a prediction. A state's shares are as our DFT code divides it among the atoms, and another division would give other shares.", "caution": "Some of these results are doubtful; see the notes after them.", "zero_of_the_shifts": "The blank only adds HfO₂ to HfO₂, which should shift nothing, yet its vacuum step lies 0.26 ± 0.05 V from that of the stack with no layer, for an unknown cause. So the zero of these shifts is unsure by about that much, and those from the blank were mostly more negative than the measured ones. This layer's mean shift is negative from the blank and positive from the stack with no layer, so the calculation doesn't show which way it moves a threshold.", "threshold_shift_of_all_cells_V": {"mean": -0.127, "standard_error": 0.06, "cells": 128, "mean_from_the_stack_with_no_layer": 0.138}, "r2SCAN": {"vacuum_step_hafnia_less_silica_eV": -0.778, "slab_gap_eV": 2.926, "highest_filled_state_shares": {"O": 0.92, "Si": 0.0, "Hf": 0.01, "Ti": 0.01, "Tb": 0.06}, "lowest_empty_state_shares": {"O": 0.21, "Si": 0.0, "Hf": 0.02, "Ti": 0.76, "Tb": 0.0}, "threshold_shift_V": -1.149, "largest_force_left_eV_per_angstrom": 0.103, "dopants": {"Tb": {"effective_coordination_number": 4.22, "oxygen_bond_angstrom": 2.242, "share_of_its_oxygens_on_Si": 0.1, "share_of_its_oxygens_on_Hf": 0.7}, "Ti": {"effective_coordination_number": 4.21, "oxygen_bond_angstrom": 1.871, "share_of_its_oxygens_on_Si": 0.17, "share_of_its_oxygens_on_Hf": 0.74}}, "Si_O_Si_bridges": 45, "oxygens_on_one_Si": 6, "O_O_bonds": 0}, "structure_from_the_learned_potentials": {"cell_angstrom": [10.5, 10.5, 29.0], "elements": "O O O O Si O O Si Si Si O O Si O O O O Si Si O O O O O Si Si O Si O O O O O Si Si Si O Si Si Si Si O O O O O O Si O O O O O O O O O O Si Si Si O O Si O O Si O O O Si O O O O O Hf O O Hf O O O O Hf O O O O O O O Hf O Hf O Hf O O Hf O O Hf Hf Hf Hf O Hf Hf O O Hf O O Hf O O O O O O Hf Hf O Hf O O O O O Hf Hf Hf O O Hf O Hf O O Hf O O O O O Ti Ti O O O O O Tb O O O Ti Ti Ti O O Ti Tb O O O", "tags": "10110100000110001001000101100101011111111000110110010101111011101001000121111222212212211111221112221112111221121212212121112112121222221221122211111111111111111111111", "positions_angstrom": [[2.258, 6.452, 10.586], [8.428, 9.501, 7.44], [1.245, 2.672, 9.612], [9.747, 6.899, 15.779], [6.46, 1.243, 5.964], [9.27, 8.896, 13.815], [7.334, 5.438, 5.681], [0.918, 10.482, 6.478], [5.293, 10.36, 8.208], [8.407, 6.592, 6.139], [3.147, 2.494, 6.047], [8.857, 4.235, 12.481], [6.205, 7.922, 10.955], [2.041, 4.934, 6.017], [6.105, 4.55, 7.93], [6.341, 0.931, 7.556], [5.116, 10.382, 9.815], [0.314, 2.493, 8.29], [7.405, 8.448, 8.136], [1.69, 10.085, 10.164], [0.814, 1.424, 7.2], [8.409, 8.034, 5.308], [5.873, 8.886, 7.747], [4.942, 5.264, 10.076], [0.693, 5.272, 6.885], [5.106, 10.365, 11.448], [5.456, 1.346, 11.961], [3.574, 0.929, 6.092], [9.287, 2.164, 8.684], [5.251, 2.725, 9.697], [3.861, 0.274, 7.568], [3.606, 10.027, 12.03], [2.281, 0.068, 5.58], [0.472, 9.473, 9.27], [3.432, 6.852, 11.635], [10.185, 5.05, 12.003], [7.584, 5.767, 14.262], [0.873, 6.5, 9.698], [9.055, 1.314, 10.052], [8.224, 4.29, 14.001], [2.039, 10.474, 11.696], [7.872, 6.982, 7.631], [10.147, 10.115, 5.529], [5.003, 0.852, 5.294], [6.198, 9.248, 11.902], [0.212, 7.97, 9.752], [0.218, 3.897, 7.549], [6.198, 2.382, 10.981], [2.03, 1.586, 11.862], [9.927, 5.966, 6.114], [1.153, 6.205, 8.112], [6.681, 6.5, 11.619], [7.592, 0.254, 5.303], [4.29, 5.572, 12.409], [3.555, 4.084, 8.057], [7.533, 1.596, 10.501], [10.235, 6.317, 13.008], [6.336, 3.806, 11.783], [0.932, 2.567, 11.218], [6.264, 4.364, 6.299], [5.647, 5.237, 11.539], [9.624, 10.322, 9.688], [10.273, 5.535, 10.432], [4.898, 4.13, 8.971], [9.974, 1.844, 11.284], [6.743, 2.852, 5.849], [3.355, 4.049, 6.432], [0.919, 3.957, 12.045], [0.94, 9.397, 7.682], [4.732, 4.597, 5.743], [8.635, 9.6, 5.831], [7.234, 8.266, 9.751], [4.563, 9.573, 21.891], [3.031, 3.311, 14.649], [1.247, 9.713, 12.856], [7.312, 0.537, 15.864], [8.497, 2.172, 15.918], [7.332, 0.827, 23.651], [2.034, 9.571, 21.685], [0.792, 2.573, 23.273], [7.332, 7.829, 23.662], [5.893, 6.589, 18.201], [7.332, 4.322, 23.657], [4.889, 4.327, 23.699], [1.557, 9.727, 19.548], [4.889, 7.821, 23.702], [4.568, 2.575, 21.886], [3.29, 4.441, 20.045], [0.754, 1.325, 19.46], [8.553, 4.171, 20.017], [5.103, 5.137, 16.247], [10.106, 1.426, 14.891], [6.037, 2.574, 23.28], [9.811, 9.573, 21.894], [2.394, 2.59, 19.358], [8.043, 5.545, 17.417], [6.752, 2.433, 19.558], [4.89, 0.826, 23.702], [7.283, 6.082, 21.702], [6.036, 9.573, 23.283], [1.988, 0.028, 15.069], [7.94, 2.479, 17.938], [3.164, 9.163, 14.202], [0.787, 6.074, 23.276], [9.802, 2.682, 19.148], [8.01, 9.643, 19.454], [2.707, 1.115, 17.704], [3.449, 7.824, 22.17], [6.032, 6.074, 23.283], [8.259, 7.685, 20.066], [0.772, 3.982, 19.65], [8.696, 7.825, 22.184], [10.233, 9.581, 16.109], [7.282, 9.575, 21.698], [4.449, 4.67, 18.247], [4.566, 6.076, 21.883], [10.144, 4.327, 23.704], [9.39, 4.143, 15.146], [2.085, 7.827, 23.649], [8.583, 1.114, 20.066], [9.812, 6.077, 21.89], [1.586, 5.914, 19.552], [4.421, 0.373, 18.47], [3.256, 0.84, 20.138], [3.452, 4.325, 22.168], [4.878, 9.488, 17.036], [10.319, 3.105, 17.204], [2.039, 2.576, 21.685], [6.294, 0.372, 19.299], [2.086, 4.321, 23.642], [9.955, 8.217, 17.476], [3.454, 0.824, 22.168], [8.7, 4.326, 22.182], [10.145, 0.825, 23.702], [9.815, 2.577, 21.89], [0.791, 9.571, 23.275], [3.556, 9.093, 19.117], [8.702, 0.825, 22.18], [2.085, 0.822, 23.639], [1.357, 5.145, 15.827], [7.476, 5.874, 19.392], [2.036, 6.08, 21.689], [10.143, 7.822, 23.706], [7.288, 2.58, 21.696], [2.785, 3.69, 17.646], [7.37, 3.0, 14.469], [3.278, 8.095, 17.492], [0.122, 10.212, 14.533], [4.897, 2.467, 18.637], [2.901, 7.492, 12.998], [3.294, 7.745, 15.644], [0.09, 6.232, 18.141], [8.0, 8.836, 17.672], [3.31, 5.305, 14.763], [1.59, 8.687, 17.629], [1.33, 7.79, 20.073], [6.772, 7.811, 15.53], [9.028, 7.186, 14.15], [6.594, 6.256, 16.499], [6.225, 9.579, 15.743], [5.019, 9.791, 14.398], [4.569, 7.691, 10.781], [10.32, 5.093, 16.553], [1.834, 2.28, 15.967], [10.041, 9.524, 19.056], [3.147, 6.387, 18.26], [6.051, 4.423, 19.566]]}, "structure_after_r2SCAN": {"cell_angstrom": [10.5, 10.5, 29.0], "elements": "O O O O Si O O Si Si Si O O Si O O O O Si Si O O O O O Si Si O Si O O O O O Si Si Si O Si Si Si Si O O O O O O Si O O O O O O O O O O Si Si Si O O Si O O Si O O O Si O O O O O Hf O O Hf O O O O Hf O O O O O O O Hf O Hf O Hf O O Hf O O Hf Hf Hf Hf O Hf Hf O O Hf O O Hf O O O O O O Hf Hf O Hf O O O O O Hf Hf Hf O O Hf O Hf O O Hf O O O O O Ti Ti O O O O O Tb O O O Ti Ti Ti O O Ti Tb O O O", "tags": "10110100000110001001000101100101011111111000110110010101111011101001000121111222212212211111221112221112111221121212212121112112121222221221122211111111111111111111111", "positions_angstrom": [[2.321, 6.436, 10.544], [8.428, 9.501, 7.44], [1.254, 2.68, 9.598], [10.039, 6.875, 15.628], [6.46, 1.243, 5.964], [9.386, 8.986, 13.765], [7.334, 5.438, 5.681], [0.918, 10.482, 6.478], [5.293, 10.36, 8.208], [8.407, 6.592, 6.139], [3.147, 2.494, 6.047], [8.889, 4.254, 12.382], [6.26, 7.935, 10.938], [2.041, 4.934, 6.017], [6.105, 4.55, 7.93], [6.341, 0.931, 7.556], [5.163, 10.411, 9.808], [0.314, 2.493, 8.29], [7.405, 8.448, 8.136], [1.786, 10.142, 10.088], [0.814, 1.424, 7.2], [8.409, 8.034, 5.308], [5.873, 8.886, 7.747], [4.978, 5.283, 10.052], [0.693, 5.272, 6.885], [5.191, 10.398, 11.435], [5.517, 1.371, 11.965], [3.574, 0.929, 6.092], [9.287, 2.164, 8.684], [5.262, 2.735, 9.705], [3.861, 0.274, 7.568], [3.688, 10.062, 11.992], [2.281, 0.068, 5.58], [0.526, 9.495, 9.279], [3.487, 6.876, 11.579], [10.215, 5.095, 11.952], [7.715, 5.686, 14.314], [0.918, 6.516, 9.69], [9.088, 1.319, 10.062], [8.374, 4.254, 13.938], [2.125, 10.508, 11.63], [7.872, 6.982, 7.631], [10.147, 10.115, 5.529], [5.003, 0.852, 5.294], [6.271, 9.265, 11.866], [0.292, 7.997, 9.782], [0.218, 3.897, 7.549], [6.241, 2.404, 10.974], [2.087, 1.617, 11.828], [9.927, 5.966, 6.114], [1.153, 6.205, 8.112], [6.738, 6.517, 11.605], [7.592, 0.254, 5.303], [4.356, 5.604, 12.37], [3.555, 4.084, 8.057], [7.561, 1.596, 10.492], [10.196, 6.386, 12.908], [6.392, 3.833, 11.754], [0.964, 2.591, 11.209], [6.264, 4.364, 6.299], [5.708, 5.258, 11.499], [9.676, 10.334, 9.695], [10.313, 5.538, 10.374], [4.898, 4.13, 8.971], [10.008, 1.863, 11.285], [6.743, 2.852, 5.849], [3.355, 4.049, 6.432], [0.953, 3.992, 12.019], [0.94, 9.397, 7.682], [4.732, 4.597, 5.743], [8.635, 9.6, 5.831], [7.291, 8.284, 9.744], [5.074, 9.541, 21.688], [3.544, 3.21, 14.509], [1.275, 9.702, 12.697], [7.655, 0.5, 15.744], [8.819, 2.157, 15.775], [7.843, 0.795, 23.448], [2.545, 9.539, 21.482], [1.303, 2.541, 23.071], [7.843, 7.797, 23.46], [6.356, 6.576, 18.058], [7.843, 4.29, 23.454], [5.4, 4.295, 23.497], [2.016, 9.685, 19.362], [5.4, 7.789, 23.499], [5.078, 2.543, 21.683], [3.766, 4.411, 19.855], [1.252, 1.295, 19.222], [9.045, 4.153, 19.815], [5.538, 5.131, 16.122], [10.38, 1.405, 14.729], [6.548, 2.542, 23.077], [10.322, 9.541, 21.691], [2.89, 2.553, 19.151], [8.445, 5.466, 17.232], [7.215, 2.402, 19.404], [5.401, 0.794, 23.499], [7.794, 6.05, 21.499], [6.547, 9.541, 23.08], [2.291, 0.049, 14.856], [8.372, 2.45, 17.774], [3.459, 9.152, 14.129], [1.298, 6.042, 23.073], [10.274, 2.648, 18.964], [8.491, 9.604, 19.254], [3.224, 1.081, 17.481], [3.96, 7.791, 21.968], [6.542, 6.042, 23.08], [8.78, 7.646, 19.879], [1.257, 3.93, 19.461], [9.207, 7.793, 21.982], [10.664, 9.501, 15.957], [7.793, 9.543, 21.495], [4.934, 4.631, 18.097], [5.077, 6.044, 21.68], [10.655, 4.295, 23.502], [9.633, 4.091, 14.978], [2.596, 7.795, 23.446], [9.072, 1.094, 19.866], [10.323, 6.045, 21.687], [2.038, 5.857, 19.36], [4.907, 0.339, 18.287], [3.749, 0.805, 19.936], [3.963, 4.293, 21.965], [5.36, 9.403, 16.889], [10.736, 3.1, 17.011], [2.55, 2.544, 21.482], [6.775, 0.344, 19.122], [2.596, 4.288, 23.439], [10.44, 8.149, 17.34], [3.965, 0.792, 21.966], [9.211, 4.294, 21.98], [10.656, 0.793, 23.5], [10.326, 2.545, 21.688], [1.302, 9.539, 23.072], [4.03, 9.052, 18.966], [9.213, 0.793, 21.977], [2.596, 0.79, 23.436], [1.667, 5.044, 15.521], [7.934, 5.855, 19.22], [2.547, 6.048, 21.486], [10.654, 7.79, 23.504], [7.798, 2.547, 21.493], [3.253, 3.686, 17.441], [7.566, 2.942, 14.408], [3.758, 8.048, 17.355], [0.348, 10.192, 14.37], [5.355, 2.444, 18.476], [2.984, 7.572, 12.908], [3.756, 7.716, 15.508], [0.552, 6.142, 17.907], [8.476, 8.705, 17.519], [3.711, 5.214, 14.699], [2.075, 8.673, 17.445], [1.707, 7.74, 19.834], [7.296, 7.84, 15.274], [9.087, 7.298, 14.156], [7.038, 6.24, 16.322], [6.599, 9.567, 15.518], [5.31, 9.816, 14.261], [4.636, 7.706, 10.731], [10.666, 5.028, 16.338], [2.243, 2.228, 15.788], [10.501, 9.535, 18.848], [3.598, 6.338, 18.096], [6.531, 4.39, 19.412]]}, "notes_on_the_results": {"known_limit": "Where our DFT code holds a lanthanide's 4f shell in the core, it uses pslibrary's PAW files with an added f projector. That projector was set by agreement with VASP, so a repeat in VASP isn't wholly independent. "}, "run_times": ["melt and quench of 2 cells with the learned potential PET-MAD, 64 runs (167 atoms): 2,082 to 5,155 s each on 4 vCPUs (AMD EPYC, Intel Xeon).", "r²SCAN relaxation in our DFT code, 128 runs (167 atoms): 120 to 1,335 s each on 16 vCPUs (AMD EPYC, Intel Xeon).", "HSE06 single point in our DFT code, 4 runs (167 atoms): 457 to 1,070 s each on 16 vCPUs (AMD EPYC, Intel Xeon)."]}